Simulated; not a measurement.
{"formula": "CuP4Se3Cl", "space_group": "P2_1/c", "property": "orbital make-up of the electronic states", "method": {"name": "r²SCAN+rVV10, with Löwdin's projections of the states", "program": "our DFT code", "known_error": "In our tests on 61 crystals, our DFT code and VASP agreed within 0.05 eV on a centre and 1 point on a share nine times in ten, but another choice of orbitals often changes a share by 10 to 60% of itself, and typically moves a centre by 0.1 eV, or by 0.3 for an early metal's d and 0.7 for a metal's p."}, "notes": ["Our DFT code projects the states on free atoms' orbitals, made orthogonal by Löwdin's method, and our own script averages over energy, so counts and shares are approximate.", "A shell's centre is the mean energy of the middle 80% of its filled states, over all its element's atoms, and its marks are the means around their 10% and 90% points. Its count includes its share of the bonds, so a formally empty shell has one too.", "Energies are from the valence-band top, and states are counted down to −12 eV, or −17 for P 3p, Se 4p and Cl 3p. A shell may have gaps between its marks, so its centre is a mean and needn't be a level. Weight in a distant band can pull a mark far out, and the centre too.", "The shares of the highest filled and the lowest empty state are means over any states that are degenerate with them. Those within 0.3 eV can differ, since a flatter band nearby can outweigh that state.", "The rest of the states lies in shells that aren't named, such as most elements' outer s, or in no orbital, as between the atoms. Most metals' empty p shells aren't projected on, so their neighbours' counts and shares take in part of that weight.", "These states are calculated without spin–orbit coupling, which would split Se 4p.", "The remaining notes are on the crystal's structure and ground state.", "r²SCAN binds monovalent Cu in halides too weakly against divalent Cu and the metal, by 0.3 to 0.5 eV for each Cu atom in our tests against measurement. So it makes the real CuCl, CuBr and CuI unstable, and halides with less Cu too stable.", "r²SCAN+rVV10 puts Cu's and Ag's filled d levels too high, so such a compound's gap is typically 0.6 to 1.1 eV too narrow, and can close."], "values": {"filled_shells": {"Cu 3d": {"electrons_per_atom": 9.7, "centre_eV": -1.69, "lower_mark_eV": -3.7, "upper_mark_eV": -0.4}, "P 3p": {"electrons_per_atom": 3.2, "centre_eV": null, "lower_mark_eV": null, "upper_mark_eV": -1.0}, "Se 4p": {"electrons_per_atom": 4.2, "centre_eV": -3.13, "lower_mark_eV": null, "upper_mark_eV": -0.9}, "Cl 3p": {"electrons_per_atom": 5.6, "centre_eV": -2.94, "lower_mark_eV": -4.6, "upper_mark_eV": -0.6}}, "shares_within_0.3_eV_of_the_valence_band_top_percent": {"Cu 3d": 41, "P 3p": 23, "Cl 3p": 18, "Se 4p": 12, "the rest": 6}, "shares_within_0.3_eV_of_the_conduction_band_bottom_percent": {"Se 4p": 47, "P 3p": 24, "Cu 3d": 2, "Cl 3p": 1, "the rest": 26}, "shares_of_the_highest_filled_state_percent": {"Cu 3d": 49, "Cl 3p": 29, "P 3p": 12, "Se 4p": 6, "the rest": 4}, "shares_of_the_lowest_empty_state_percent": {"Se 4p": 46, "P 3p": 25, "Cu 3d": 1, "Cl 3p": 1, "the rest": 27}}, "structure": {"cell": {"a": 12.327, "b": 11.196, "c": 6.378, "beta": 100.96}, "sites": [["Cu", "4e", 0.0165, 0.1425, 0.24], ["P", "4e", 0.1438, 0.5698, 0.2076], ["P", "4e", 0.1591, 0.0435, 0.431], ["P", "4e", 0.221, 0.6469, 0.9477], ["P", "4e", 0.4091, 0.0355, 0.7761], ["Se", "4e", 0.2829, 0.5178, 0.4732], ["Se", "4e", 0.3068, 0.1604, 0.5394], ["Se", "4e", 0.404, 0.632, 0.0716], ["Cl", "4e", 0.0294, 0.1677, 0.8901]], "relaxed_in": "r²SCAN+rVV10", "starting_structure": "a calculated one from the Materials Project"}, "ground_state": {"method": "r²SCAN+rVV10", "program": "our DFT code", "energy_above_hull_meV_per_atom": 17, "magnetic_order": "none"}, "notes_on_the_results": {"notes": ["Part of P 3p lies far down, among the s bands, which pull its lower mark down to −11.2 eV, and can pull its centre too, which comes out at −4.17 eV, so neither is given as a value.", "Part of Se 4p lies far down, among the s bands, which pull its lower mark down to −7.5 eV, so that isn't given as a value."]}, "run_times": {"this_property": ["Our DFT code, r²SCAN+rVV10 single point with density of states (36 atoms, 36 k-points, 225-point k-mesh for the density of states): 2.1 min on 16 vCPUs (AMD EPYC)."]}}